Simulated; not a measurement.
{"formula": "Na2MgHf2S6", "space_group": "C2/m", "property": "spin–orbit splittings at the band edges", "method": {"name": "r²SCAN with spin–orbit coupling", "program": "dft", "known_error": "In our tests on 11 semiconductors with no atom heavier than tellurium, r²SCAN's split-off energies were typically 5% under the measured ones (in Carrier and Wei, arXiv:cond-mat/0403409), while its gaps are usually too narrow, and its spin splittings have had only one test against measurement (Sakano et al., arXiv:1205.3005)."}, "notes": ["The bands, and so the gap, were made self-consistent with spin–orbit coupling, with no atom moved.", "The crystal has an inversion, which with time reversal keeps every level twofold, so no band's spins are split.", "Coordinates of k are in the reciprocal axes of the conventional cell.", "The remaining notes are on the crystal's structure and ground state.", "The gap in r²SCAN is typically 20 to 30% too narrow, by our tests."], "values": {"r²SCAN_gap_without_the_coupling_eV": 2.12, "r²SCAN_gap_with_the_coupling_eV": 2.06, "valence_top_at": "Γ", "conduction_bottom_at": "zone-boundary point k = (0, 1, 0)", "valence_spin_splitting_meV": 0, "valence_spin_splitting_coefficient_α_eV_Å": 0, "conduction_spin_splitting_meV": 0, "conduction_spin_splitting_coefficient_α_eV_Å": 0}, "structure": {"cell": {"a": 6.391, "b": 11.158, "c": 7.011, "beta": 107.39}, "sites": [["Na", "4g", 0, 0.1639, 0], ["Mg", "2c", 0, 0, 0.5], ["Hf", "4h", 0, 0.3337, 0.5], ["S", "4i", 0.2696, 0, 0.2874], ["S", "8j", 0.2405, 0.1719, 0.7142]], "relaxed_in": "r²SCAN", "starting_structure": "a calculated one from the Alexandria database"}, "ground_state": {"method": "r²SCAN", "program": "dft", "energy_above_hull_meV_per_atom": 0, "magnetic_order": "none"}, "notes_on_the_results": {"notes": ["Without the coupling, neither edge is a threefold level that lies clear of the other bands, so no split-off energy is given."]}, "run_times": {"this_property": ["r²SCAN+SOC single point with band energies (11 atoms, 36 k-points, with a search for the band edges over many further k-points): 9 s on 16 vCPUs (AMD EPYC)."]}}